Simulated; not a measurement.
{"formula": "CuAlTe2", "space_group": "I-42d", "property": "an insulator's quasiparticle gap, as photoemission measures it", "method": {"name": "G₀W₀, starting from the crystal as relaxed in r²SCAN+rVV10", "program": "dft", "settings": {"start": "HSE06"}, "as_run": ["G₀W₀ from HSE06, by the DFT code, on the structure that r²SCAN+rVV10 relaxed in the DFT code, with the screening's full dependence on frequency and without spin–orbit coupling or phonons."], "by_quantity": ["band gap, least direct gap: G₀W₀ from HSE06"], "in_general": "One step of many-body perturbation theory corrects a starting functional's band edges for screened exchange and correlation. Excitons, phonons and spin–orbit coupling, which usually lower absorption edges, are left out. Started from r²SCAN it averaged 0.1 eV above 24 simple solids' measured gaps, and started from HSE06 0.3, scattering by 0.2. Those tests extrapolated the basis, where this calculation takes the DFT code's correction for it, and their errors needn't hold where compact d or f levels form a band edge. The DFT code calculates the quasiparticle levels. Our own scripts extrapolate them in k-points, apply the DFT code's correction for the incomplete basis, interpolate the corrections onto the crystal's denser bands, and for heavy atoms may estimate spin–orbit coupling from its effect in r²SCAN."}, "notes": ["G₀W₀ from HSE06, by the DFT code, on the structure that r²SCAN+rVV10 relaxed in the DFT code, with the screening's full dependence on frequency and without spin–orbit coupling or phonons."], "caution": "Some of these results are doubtful; see the notes after them.", "values": {"band_gap_by_G₀W₀_from_HSE06_in_eV": 2.68, "least_direct_gap_by_G₀W₀_from_HSE06_in_eV": 2.68, "excess_of_the_least_direct_gap_over_the_band_gap_by_G₀W₀_from_HSE06_in_eV": 0}, "structure": {"cell": {"a": 6.014, "c": 11.955}, "sites": [["Cu", "4a", 0, 0, 0], ["Al", "4b", 0, 0, 0.5], ["Te", "8d", 0.2408, 0.25, 0.125]], "relaxed_in": "r²SCAN+rVV10", "starting_structure": "a calculated one from the Materials Project"}, "notes_on_the_results": {"notes": ["Band gap by G₀W₀: 2.68 eV, direct, at Γ.", "In HSE06, G₀W₀'s two edge states lie 2.27 eV apart. With bare exact exchange in place of HSE06's exchange and correlation they would lie 8.6 eV apart, so screening takes back 6.0 eV. The quasiparticles' weights Z are 0.78 at the top and 0.80 at the bottom.", "Convergence: 32 k-points, with the screening and the empty bands cut off at 100 eV, give an unconverged 2.43 eV between the final edge states. Extrapolating the mesh, from 16 and 32 points, changes that by +0.06 eV. The DFT code's own correction for the incomplete basis, taken from two further runs on that finer mesh, one without it and one with it and with the program's own choice of bands and screening cutoff, changes those states' separation by +0.19 eV. The numerical error is about ±0.26 eV, mostly from the basis. That error's share from the basis isn't measured for this crystal, but is taken as 40% of the correction, and at least 0.25 eV.", "The compact d levels of Cu converge very slowly with the basis in GW, so where they form a band edge, the gap rests on the DFT code's correction for that basis, and may be off by a few tenths of an eV. Spin–orbit coupling narrows r²SCAN's gap by 0.15 eV."], "on_the_method": {"caveats": ["The compact d levels of Cu converge very slowly with the basis in GW, so where they form a band edge, the gap rests on the DFT code's correction for that basis, and may be off by a few tenths of an eV.", "The numerical error is about ±0.26 eV, mostly from the basis. That error's share from the basis isn't measured for this crystal, but is taken as 40% of the correction, and at least 0.25 eV."], "uncertainty_of_the_calculation": {"band gap": "0.26 eV"}}}, "run_times": {"this_calculation": ["G₀W₀@HSE06 quasiparticle energies with their ground state (8 atoms, 16 k-points, 545 bands, 100 eV screening cutoff): 79 s on 4 vCPUs (AMD EPYC).", "G₀W₀@HSE06 quasiparticle energies with their ground state (8 atoms, 32 k-points, 545 bands, 100 eV screening cutoff): 27 s on 16 vCPUs (AMD EPYC).", "G₀W₀@HSE06 quasiparticle energies without the basis correction, with their ground state (8 atoms, 32 k-points, 545 bands, 100 eV screening cutoff): 3.0 min on 4 vCPUs (Intel Xeon).", "G₀W₀@HSE06 quasiparticle energies with the basis correction, with their ground state (8 atoms, 32 k-points, 341 bands, 101 eV screening cutoff): 2.2 min on 4 vCPUs (Intel Xeon).", "r²SCAN+rVV10 single point with band energies (8 atoms, 75 k-points, bands at 6 k-points): 8 s on 4 vCPUs (AMD EPYC).", "r²SCAN single point, 2 runs (8 atoms): 8 s (75 k-points) and 12 s (200 k-points) on 4 vCPUs (AMD EPYC).", "r²SCAN single point with band energies, 2 runs (8 atoms, 75 k-points): 7 s (bands at 27 k-points) and 10 s (bands at 49 k-points) on 4 vCPUs (AMD EPYC).", "r²SCAN+SOC single point with band energies (8 atoms, 75 k-points, with a search for the band edges over many further k-points): 13 s on 16 vCPUs (AMD EPYC).", "Together these used 39 vCPU-minutes."]}}